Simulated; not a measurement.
{"formula": "YbAsO4", "space_group": "I4_1/amd", "property": "band gap and magnetic moments under pressure", "method": {"name": "r²SCAN, from cells of slightly less and more volume with the shape and atoms relaxed, at 0 K", "program": "dft", "known_error": "In our tests of r²SCAN on nine mostly stiff crystals without moments, the gap's dE/d ln V was on average 1.0 eV from the measured one and its dE/dP 7 meV per GPa, though a soft crystal's error per GPa can be many times that, and those tests say nothing of a magnet's slopes."}, "notes": ["The slopes leave out spin–orbit coupling, which can change them.", "The remaining notes are on the crystal's structure and ground state.", "r²SCAN binds trivalent Yb too weakly, by about 0.6 eV for each Yb atom beyond its usual error, and divalent YbCl₂ by 0.4, in our tests against measurement. It also puts Yb's filled 4f levels too high, which narrows the gap of a compound of divalent Yb or closes it.", "Beside the open 4f shell of trivalent Ce, Eu or Yb, the gap in r²SCAN usually opens at the 4f levels, and was 4 to 8 times too narrow in our tests on five oxides.", "With spin–orbit coupling a gap in r²SCAN is usually too narrow, so it needn't be nearer the real one than the gap without.", "r²SCAN can choose the wrong magnetic order, or give one to a crystal that really has none."], "caution": "Some of these results are doubtful; see the notes after them.", "values": {"gap_slope_with_pressure_meV_per_GPa": null, "gap_slope_with_log_volume_eV": null, "least_direct_gap_slope_with_log_volume_eV": null, "log_moment_slope_with_log_volume": null, "hydrostatic_bulk_modulus_GPa": null}, "structure": {"origin_choice": 2, "cell": {"a": 6.985, "c": 6.245}, "sites": [["Yb", "4a", 0, 0.75, 0.125], ["As", "4b", 0, 0.25, 0.375], ["O", "16h", 0, 0.0676, 0.198]], "relaxed_in": "r²SCAN", "starting_structure": "a measured one from the Crystallography Open Database"}, "ground_state": {"method": "r²SCAN", "program": "dft", "energy_above_hull_meV_per_atom": 0, "band_gap_eV": 0.95, "band_gap_with_spin_orbit_eV": 0.75, "magnetic_order": "antiferromagnetic", "kind_of_order_is_decided_in_this_method": false}, "notes_on_the_results": {"notes": ["Under pressure the energy jumps in a strained cell, as it does where the electrons end in another state, so the numbers that follow may be far off, and don't count as results. With 2% less and more volume (steps of 0.02 in ln V), and the shape and atoms relaxed, in the same magnetic order, the pressure changes by +3.02 and −2.54 GPa, which is a bulk modulus of 139 GPa. Each 1% of volume changes a by 0.41% and c by 0.18%. The r²SCAN gap changes by +26 meV when squeezed and by −90 meV when stretched. Those make no single slope. The squeezed side alone gives a dE/d ln V of −1.32 eV and the stretched side −4.50, and neither counts as a result. The least direct gap changes by +27 meV when squeezed and by −90 meV when stretched. Those make no single slope. The squeezed side alone gives a dE/d ln V of −1.34 eV and the stretched side −4.50, and neither counts as a result. The integral of the spin density's size, which is 0.17 μB per atom, changes by +0.04% when squeezed and by +1.22% when stretched, but some spins turn over, so no slope is given.", "Its elastic constants didn't settle whether the structure is mechanically stable, and these results are for it with its symmetry kept.", "The remaining notes are on the crystal's structure and ground state.", "The magnetic order is undecided, since the states that were compared may fill their orbitals differently."]}, "run_times": {"this_property": ["r²SCAN relaxation in a fixed cell, 4 runs (24 atoms, 144 k-points, spin-polarised): from 3.5 min (1 step) to 9.1 min (6 steps) on 16 vCPUs (AMD EPYC), summing to 28 min.", "r²SCAN relaxation in a fixed cell, 5 runs (24 atoms, 144 k-points, spin-polarised): from 13 min to 19 min (both of those: 7 steps) on 32 vCPUs (AMD EPYC), summing to 82 min.", "r²SCAN relaxation in a fixed cell, with its SCF unconverged, 5 runs (24 atoms, 144 k-points, spin-polarised): 4.6 to 5.0 min each on 16 vCPUs (AMD EPYC), summing to 24 min.", "r²SCAN single point with band energies, 3 runs (24 atoms, 144 k-points, bands at 53 k-points, spin-polarised): 2.2 to 7.5 min each on 16 vCPUs (AMD EPYC), summing to 13 min.", "Together these used 61 vCPU-hours."]}}